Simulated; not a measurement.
{"formula": "BaGaB4O8(OH)·H2O", "space_group": "P-1", "property": "Bader charges", "method": {"name": "r²SCAN, with Bader's analysis of the density", "program": "our DFT code", "known_error": "In our tests on over 100 crystals, our DFT code's and VASP's mean charges of an element differed by 0.01 e in the median, and by about 0.3 e at most, in perchlorates, where our DFT code's match a calculation with all the electrons."}, "notes": ["Sites are numbered by element in the order of the structure's list, and are given only where an element's atoms differ by 0.05 e or more.", "A Bader charge is not an oxidation state: in a salt it's usually smaller, and in an alloy it also counts how the atoms share the space.", "Our own script averages the atoms' charges, and gives any maximum of the density on a bond between two like atoms of a non-metal or metalloid to those atoms.", "The remaining notes are on the crystal's structure and ground state.", "The gap in r²SCAN is typically 20 to 30% too narrow, by our tests."], "values": {"mean_charges_e": {"Ba": 1.71, "Ga": 2.03, "H": 0.63, "B": 2.42, "O": -1.53}, "charges_of_unlike_sites_e": {"O1": -1.63, "O2": -1.26, "O3": -1.53, "O4": -1.65, "O5": -1.62, "O6": -1.48, "O7": -1.47, "O8": -1.51, "O9": -1.53, "O10": -1.64}, "mean_basin_volumes_Å3": {"Ba": 23.9, "Ga": 7.9, "H": 2.1, "B": 1.5, "O": 15.9}}, "structure": {"cell": {"a": 7.092, "b": 7.143, "c": 9.865, "alpha": 106.91, "beta": 91.11, "gamma": 119.21}, "sites": [["Ba", "2i", 0.0793, 0.2934, 0.2065], ["Ga", "2i", 0.3918, 0.9098, 0.1184], ["H", "2i", 0.1416, 0.3301, 0.5282], ["H", "2i", 0.152, 0.1066, 0.4706], ["H", "2i", 0.3786, 0.8253, 0.4042], ["B", "2i", 0.0632, 0.2513, 0.8556], ["B", "2i", 0.2993, 0.6002, 0.7941], ["B", "2i", 0.3741, 0.7619, 0.5902], ["B", "2i", 0.4421, 0.3664, 0.8454], ["O", "2i", 0.0893, 0.4311, 0.8208], ["O", "2i", 0.086, 0.1856, 0.446], ["O", "2i", 0.118, 0.8904, 0.1025], ["O", "2i", 0.2333, 0.2043, 0.856], ["O", "2i", 0.2471, 0.5945, 0.6471], ["O", "2i", 0.3164, 0.6969, 0.4422], ["O", "2i", 0.3664, 0.8247, 0.8987], ["O", "2i", 0.379, 0.6433, 0.1197], ["O", "2i", 0.4613, 0.028, 0.3281], ["O", "2i", 0.47, 0.5428, 0.8034]], "relaxed_in": "r²SCAN", "starting_structure": "a measured one from the Crystallography Open Database"}, "ground_state": {"method": "r²SCAN", "program": "our DFT code", "energy_above_hull_meV_per_atom": 1, "magnetic_order": "none"}, "run_times": {"this_property": ["Our DFT code, r²SCAN single point with Bader charges (38 atoms, 108 k-points): 29 s on 16 vCPUs (AMD EPYC)."]}}